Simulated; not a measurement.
{"material": "amorphous Si₇₃La₂₇ oxynitride with 73% N", "family": "silicate glasses and oxynitrides", "design": {"base": "Si", "second": "La", "second_percent": 27, "third": null, "third_percent": 0, "fourth": null, "fourth_percent": 0, "nitrogen": 73}, "nominal_atomic_percent": {"La": 11.41, "N": 42.15, "O": 15.59, "Si": 30.85}, "method": "One cell of this glass, which learned potentials quenched from the melt and DFT then relaxed. One cell's values scatter about the glass's. Springs kept the hot anions from pairing. So fast a quench leaves more disorder than a real glass has, and the composition may really crystallise or unmix. VASP then calculated the cells in r²SCAN+rVV10 at one k-point, without spin. A cell counts as relaxed if no force is over 0.15 eV/Å. A learned potential proposes how the ions follow a strain or a field, and directions in which it slides are pinned. That can leave one cell's modulus a fifth too high. The moduli are Voigt's averages, an upper bound. Neighbours are counted within 1.32 times the cation's usual distance to its three nearest anions, and their means are over the cations. The mean bond length averages each kind of bond's median. The formation energy is from the elements' crystals and molecules, whose runs had their own cutoff and k-meshes, with no correction. The electrons' responses are plain r²SCAN's. The spectrum is of independent electrons on a finer mesh, with the empty bands raised by HSE06's shift. Tauc's line is fitted where α is 30,000 to 200,000 per cm, and no gap is given where it ends well below the cells' lowest transitions. The index is at 633 nm, from ε∞ in a finite field, with that spectrum's dispersion.", "check_against_measurements": {"summary": "Against measurements on dense films and bulk glasses of oxides and oxynitrides, this method's mean error, and its root-mean-square error in a change, were: density 1% low and 5% (45 cases); Young's modulus 18% low and 21% (29 cases); index 1% high and 3% (34 cases); dielectric constant κ 3% low and 37% (76 cases); Tauc gap 13% low and 23% (31 cases, and 1 with no value). Over amorphous materials of all sorts, they were 1% high and 2% for 50 bond lengths, and 1% high and 13% for 53 coordination numbers. No formation energy or thermal conductivity was compared.", "properties": {"density": {"bar": "met", "least_change_taken_as_resolved": "12%"}, "Young's modulus": {"bar": "missed, with an error in a change of 21% (23% among films), against a bar of 11% and 64% for predicting no change", "least_change_taken_as_resolved": "26%"}, "refractive index": {"bar": "missed, with an error in a change of 4.1% among films, against a bar of 3.5% and 19% for predicting no change", "least_change_taken_as_resolved": "7%"}, "dielectric constant κ": {"bar": "missed, with an error in a change of 37% (45% among films), against a bar of 15% and 90% for predicting no change", "least_change_taken_as_resolved": "45%"}, "Tauc gap": {"bar": "missed, with an error in a change of 23%, against a bar of 9% and 39% for predicting no change", "least_change_taken_as_resolved": "26%"}, "mean bond length": {"bar": "missed, with an error in a change of 2.7% among films, against a bar of 2% and 22% for predicting no change", "least_change_taken_as_resolved": "4%"}, "mean coordination number": {"bar": "missed, with an error in a change of 13% (15% among films), against a bar of 10% and 69% for predicting no change", "least_change_taken_as_resolved": "17%"}}}, "atoms_in_the_cell": {"La": 12, "N": 42, "O": 17, "Si": 31}, "density_g_per_cm3": 4.275, "youngs_modulus_gpa": 156.033, "mean_coordination": 4.791, "mean_bond_length_angstrom": 2.072, "formation_energy_ev_per_atom": -1.885, "bulk_modulus_gpa": 122.088, "shear_modulus_gpa": 60.619, "failures": [], "structure_from_the_learned_potential": {"cubic_cell_side_angstrom": 10.969, "positions_angstrom": {"La": [[2.863, 6.703, 1.601], [7.65, 6.028, 8.008], [6.715, 4.513, 1.355], [1.342, 6.453, 5.337], [6.209, 0.05, 6.168], [2.472, 10.58, 7.423], [10.812, 4.851, 10.058], [4.567, 2.557, 9.281], [8.329, 0.135, 3.261], [10.908, 2.903, 1.952], [6.165, 7.481, 3.332], [2.448, 10.336, 0.415]], "N": [[3.516, 5.369, 4.033], [10.346, 9.804, 3.529], [3.297, 8.149, 10.511], [10.859, 2.73, 6.336], [9.434, 3.936, 8.397], [3.99, 8.897, 2.826], [5.228, 6.697, 1.051], [9.746, 9.744, 7.931], [1.309, 8.356, 8.3], [0.738, 5.247, 7.551], [6.459, 9.971, 2.252], [2.421, 1.799, 5.46], [3.109, 2.382, 2.887], [9.669, 5.15, 5.762], [10.962, 10.856, 5.934], [9.936, 6.966, 3.754], [5.647, 7.394, 9.111], [1.932, 3.427, 9.268], [1.466, 7.96, 3.261], [7.317, 4.264, 3.861], [9.788, 7.362, 9.441], [1.136, 4.027, 4.161], [0.531, 1.615, 10.939], [4.48, 0.429, 1.475], [7.042, 10.105, 8.305], [2.022, 10.671, 3.734], [4.603, 0.344, 4.256], [4.664, 6.419, 6.56], [10.185, 7.91, 6.335], [2.841, 0.75, 9.587], [4.968, 3.384, 5.218], [2.938, 8.518, 5.521], [0.088, 9.755, 10.883], [10.163, 7.75, 1.436], [3.008, 6.021, 8.838], [5.584, 9.441, 10.554], [8.952, 0.514, 10.057], [3.25, 4.112, 6.811], [7.617, 6.527, 5.533], [7.429, 3.88, 6.708], [8.819, 1.24, 7.447], [4.439, 1.365, 7.244]], "O": [[5.543, 4.846, 8.726], [8.354, 9.938, 5.406], [1.044, 7.001, 10.655], [6.603, 1.015, 0.149], [2.042, 4.532, 1.759], [7.193, 1.637, 4.707], [7.213, 2.459, 9.112], [4.646, 3.164, 0.627], [0.157, 1.553, 3.951], [0.609, 1.091, 8.259], [4.613, 9.174, 7.592], [7.829, 6.454, 2.026], [8.4, 2.999, 0.428], [9.961, 5.031, 1.483], [5.68, 8.726, 5.284], [9.729, 0.776, 1.576], [5.852, 2.532, 2.685]], "Si": [[2.662, 9.017, 3.895], [5.91, 10.636, 0.737], [7.903, 1.779, 10.481], [1.492, 1.795, 9.541], [10.623, 8.114, 10.808], [8.566, 10.784, 8.537], [4.459, 8.159, 6.165], [4.871, 10.35, 2.901], [3.092, 1.043, 4.059], [7.934, 4.779, 5.356], [4.473, 2.133, 1.85], [10.803, 8.306, 2.967], [9.427, 6.4, 2.172], [2.18, 7.451, 9.435], [9.292, 6.795, 5.334], [9.713, 9.616, 6.202], [4.651, 6.136, 8.337], [5.821, 9.142, 8.845], [10.498, 1.212, 7.027], [6.329, 2.93, 4.246], [3.827, 2.541, 6.248], [8.195, 2.864, 7.801], [0.949, 2.644, 5.04], [4.982, 7.774, 10.76], [10.439, 4.269, 7.006], [0.409, 10.882, 4.239], [4.222, 4.947, 5.566], [2.573, 4.072, 3.243], [10.575, 8.227, 8.143], [2.212, 4.62, 8.092], [10.337, 0.308, 0.105]]}}, "structure_relaxed_by_dft": {"cubic_cell_side_angstrom": 10.969, "positions_angstrom": {"La": [[2.863, 6.711, 1.611], [7.664, 6.051, 8.009], [6.671, 4.506, 1.351], [1.355, 6.433, 5.346], [6.204, 0.041, 6.162], [2.479, 10.591, 7.391], [10.807, 4.858, 10.062], [4.585, 2.535, 9.284], [8.321, 0.138, 3.252], [10.938, 2.909, 1.955], [6.21, 7.499, 3.313], [2.452, 10.325, 0.41]], "N": [[3.526, 5.372, 4.035], [10.347, 9.81, 3.516], [3.31, 8.149, 10.517], [10.851, 2.735, 6.338], [9.425, 3.938, 8.392], [3.966, 8.892, 2.819], [5.242, 6.69, 1.056], [9.737, 9.74, 7.93], [1.314, 8.382, 8.33], [0.738, 5.253, 7.559], [6.451, 9.96, 2.259], [2.419, 1.8, 5.464], [3.097, 2.38, 2.89], [9.681, 5.15, 5.753], [10.953, 10.86, 5.933], [9.902, 6.98, 3.752], [5.646, 7.399, 9.11], [1.931, 3.421, 9.27], [1.458, 7.951, 3.279], [7.316, 4.266, 3.854], [9.797, 7.347, 9.439], [1.146, 4.035, 4.168], [0.534, 1.61, 10.94], [4.482, 0.431, 1.477], [7.035, 10.116, 8.299], [2.015, 10.661, 3.753], [4.592, 0.337, 4.259], [4.662, 6.422, 6.562], [10.191, 7.903, 6.344], [2.85, 0.74, 9.583], [4.97, 3.384, 5.216], [2.931, 8.513, 5.53], [0.079, 9.757, 10.9], [10.174, 7.735, 1.436], [3.012, 6.022, 8.831], [5.596, 9.447, 10.556], [8.949, 0.524, 10.061], [3.266, 4.107, 6.824], [7.612, 6.522, 5.529], [7.42, 3.868, 6.69], [8.816, 1.241, 7.442], [4.438, 1.348, 7.236]], "O": [[5.567, 4.846, 8.756], [8.347, 9.919, 5.402], [1.055, 7.004, 10.659], [6.6, 1.033, 0.165], [2.063, 4.541, 1.761], [7.191, 1.632, 4.694], [7.202, 2.44, 9.096], [4.63, 3.157, 0.619], [0.161, 1.558, 3.953], [0.611, 1.089, 8.263], [4.618, 9.17, 7.579], [7.841, 6.423, 1.983], [8.376, 3.052, 0.394], [10.001, 5.014, 1.501], [5.672, 8.722, 5.267], [9.71, 0.81, 1.576], [5.83, 2.545, 2.687]], "Si": [[2.652, 9.01, 3.905], [5.913, 10.64, 0.744], [7.898, 1.792, 10.479], [1.498, 1.79, 9.545], [10.625, 8.11, 10.812], [8.564, 10.792, 8.535], [4.457, 8.152, 6.161], [4.857, 10.34, 2.905], [3.082, 1.039, 4.062], [7.936, 4.777, 5.35], [4.454, 2.13, 1.851], [10.794, 8.3, 2.971], [9.436, 6.386, 2.168], [2.195, 7.451, 9.439], [9.291, 6.792, 5.342], [9.715, 9.611, 6.198], [4.661, 6.127, 8.34], [5.821, 9.148, 8.845], [10.496, 1.217, 7.03], [6.329, 2.938, 4.244], [3.831, 2.537, 6.245], [8.19, 2.866, 7.793], [0.947, 2.651, 5.047], [4.994, 7.776, 10.764], [10.436, 4.275, 7.011], [0.401, 10.886, 4.243], [4.234, 4.948, 5.572], [2.585, 4.08, 3.253], [10.582, 8.231, 8.148], [2.212, 4.615, 8.101], [10.334, 0.319, 0.11]]}}, "run_times": ["melt and quench on the learned potential PET-MAD-S 1.6 (with VASP's single points, to correct its pressure), 6 runs (97 to 102 atoms): 4,301 to 6,828 s each on 4 vCPUs (AMD EPYC, Intel Xeon).", "r²SCAN+rVV10 relaxation in VASP, 6 runs (97 to 102 atoms): 386 to 1,906 s each on 16 vCPUs (AMD EPYC).", "r²SCAN response to a field in VASP, 4 runs (97 atoms): 1,183 to 2,634 s each on 16 vCPUs (AMD EPYC, Intel Xeon).", "r²SCAN+rVV10 force constants in VASP, 4 runs (97 atoms): 827 to 1,343 s each on 16 vCPUs (AMD EPYC).", "r²SCAN+rVV10 elastic constants in VASP, 6 runs (97 to 102 atoms): 860 to 2,378 s each on 16 vCPUs (AMD EPYC, Intel Xeon).", "HSE06 levels in VASP, 4 runs (97 atoms): 219 to 263 s each on 16 vCPUs (AMD EPYC).", "r²SCAN optical spectrum in VASP, 4 runs (97 atoms): 861 to 1,294 s each on 16 vCPUs (AMD EPYC)."]}